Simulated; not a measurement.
{"formula": "W2Fe5AlB2", "space_group": "P4/mbm", "property": "magnetic ground state among collinear orders", "method": {"name": "r²SCAN", "program": "dft", "known_error": "On metals of V to Ni other than oxides and halides in our tests, it told rightly whether a magnet has a net moment or is an antiferromagnet in 82 of 96, made strong magnets' net moments 14% too large on average, and gave moments to 13 of 22 that have no magnetic order. Its competing phases and elements may have used any of our builds. Put on one zero, their energies agreed within 0.13 meV per atom in nine of ten, but about one magnetic run in fifty ended in another state."}, "notes": ["The moments are spins alone, and a site's is that within a sphere whose radius is about 0.4 of its atom's shortest bond.", "A label such as Fe2 counts that element's sites, in the structure's order.", "The values with spin–orbit coupling rest on a further run, with no atom moved and the spins started along c. All the others leave it out.", "r²SCAN puts the magnetic metals Cr, Fe and Co too low in energy beside many of their compounds, so one that has been made can seem unstable, most of all where that element is among its competing phases.", "Plain r²SCAN's moments in the antiferromagnetic metals that we tested were about right where the measured ones are large, but 1 to 2 μB too high where those are about 2 μB or less. Plain r²SCAN also gives moments, small or large, to many metals that have no magnetic order."], "caution": "Some of these results are doubtful; see the notes after them.", "values": {"magnetic_order": "antiferromagnetic", "kind_of_order_is_decided_in_this_method": true, "net_moment_μB_per_formula_unit": 0.0, "site_moments_μB": {"Fe2": [0.77, -0.77]}, "with_spin_orbit": {"sizes_of_spin_moments_μB": {"Fe": {"from": 0.0, "to": 0.77}}}, "without_it_on_the_same_k_points": {"sizes_of_spin_moments_μB": {"Fe": {"from": 0.0, "to": 0.78}}}, "list_of_orders": [{"order": "the ground state's order (spins opposed in all of the Fe2–Fe2 pairs at 2.60 Å)", "energy_meV_per_magnetic_atom": -5.8}, {"order": "spins opposed in all of the Fe1–Fe2 pairs at 2.49 Å and none of the Fe2–Fe2 pairs at 2.60 Å", "energy_meV_per_magnetic_atom": -4.8}, {"order": "no moments", "energy_meV_per_magnetic_atom": 0}]}, "structure": {"cell": {"a": 8.634, "c": 2.799}, "sites": [["W", "4g", 0.1781, 0.6781, 0], ["Fe", "2c", 0, 0.5, 0.5], ["Fe", "8j", 0.0667, 0.2192, 0.5], ["Al", "2a", 0, 0, 0], ["B", "4g", 0.3781, 0.8781, 0]], "relaxed_in": "r²SCAN", "starting_structure": "a calculated one from the Alexandria database"}, "ground_state": {"method": "r²SCAN", "program": "dft", "energy_above_hull_meV_per_atom": 136}, "notes_on_the_results": {"notes": ["By their coarse meshes of k-points, the list's energies can be several meV off.", "Spins are opposed in all of the Fe2–Fe2 pairs at 2.61 Å and in all at 2.80 Å. DFT often gives a metal weak moments that the real one lacks, so this one's may not be real.", "This is the lowest state found from 85 collinear starts. The list's distances and energies, per magnetic atom, are from rougher runs with fewer k-points, on the structure relaxed from parallel spins. With the two compared states relaxed and with the full k-points, this state lies 8.3 meV per magnetic atom below the state without moments. The atoms that count as magnetic here are 4/5 of the Fe."]}}